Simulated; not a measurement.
{"formula": "Li2CrF6", "space_group": "P2_1/c", "property": "shifts of the vibrations at Γ with pressure", "method": {"name": "harmonic modes at Γ, from force constants by displacements in r²SCAN+U, in cells with 2% less and more volume, with the shape and atoms relaxed, in the same magnetic order", "program": "The DFT code, with our own scripts for the modes and their slopes", "known_error": "We haven't tested a magnet's slopes against measurement, but in 14 insulators without moments, half of 62 measured slopes, all under 10 cm⁻¹ per GPa, were met within 0.4."}, "notes": ["A Grüneisen parameter is −d ln ν/d ln V, and a slope is that times the frequency over the bulk modulus, both at zero pressure and 0 K.", "In our tests, two codes' Grüneisen parameters differed by up to 0.15 for lines above 170 cm⁻¹, and mostly by up to 0.4 for those from 90 to 150, and none under 90 was compared. For a line near 90 cm⁻¹ that pressure softens fast, they were −5.9 and −4.4.", "Polar modes are taken at their transverse frequencies.", "The cell's angles change too, so the axes' changes needn't add up to the volume's.", "The remaining notes are on the crystal's structure and ground state.", "In our tests on five chlorides and bromides, the gap in r²SCAN with a U was up to 1.5 eV too narrow. We have tested no fluoride, whose gap may be several eV too narrow.", "r²SCAN+U can choose the wrong magnetic order, or give one to a crystal that really has none."], "caution": "Some of these results are doubtful; see the notes after them.", "structure": {"cell": {"a": 4.56, "b": 4.562, "c": 9.878, "beta": 116.67}, "sites": [["Li", "4e", 0.3462, -0.0015, 0.3348], ["Cr", "2a", 0, 0, 0], ["F", "4e", 0.0428, 0.6919, 0.349], ["F", "4e", 0.2799, 0.2185, 0.4988], ["F", "4e", 0.348, 0.6941, 0.655]], "relaxed_in": "r²SCAN+U (U = 1 eV on Cr)", "starting_structure": "a calculated one from the Materials Project"}, "values": {"highest_mode_slope_cm-1_per_GPa": 5.1, "highest_mode_gruneisen_parameter": 0.41, "least_gruneisen_parameter_of_modes_from_50_cm-1": -3.9, "modes": [{"frequency_cm-1": 67, "symmetry": "Ag", "allowed_in": "Raman", "gruneisen_parameter": -3.9, "slope_cm-1_per_GPa": -4.6, "kinetic_energy_and_motion": "F 100%; turns CrF₆ groups"}, {"frequency_cm-1": 94, "symmetry": "Au", "allowed_in": "infrared", "gruneisen_parameter": 2.1, "slope_cm-1_per_GPa": 3.4, "kinetic_energy_and_motion": "F 61%, Cr 35%; shifts CrF₆ groups"}, {"frequency_cm-1": 94, "symmetry": "Bu", "allowed_in": "infrared", "gruneisen_parameter": 2.0, "slope_cm-1_per_GPa": 3.3, "kinetic_energy_and_motion": "F 61%, Cr 35%; shifts CrF₆ groups"}, {"frequency_cm-1": 111, "symmetry": "Bg", "allowed_in": "Raman", "gruneisen_parameter": 0.2, "slope_cm-1_per_GPa": 0.5, "kinetic_energy_and_motion": "F 100%; turns CrF₆ groups"}, {"frequency_cm-1": 144, "symmetry": "Au", "allowed_in": "infrared", "gruneisen_parameter": 2.0, "slope_cm-1_per_GPa": 5.0, "kinetic_energy_and_motion": "F 61%, Cr 39%; shifts CrF₆ groups"}, {"frequency_cm-1": 148, "symmetry": "Ag", "allowed_in": "Raman", "gruneisen_parameter": 2.3, "slope_cm-1_per_GPa": 6.0, "kinetic_energy_and_motion": "F 90%; turns CrF₆ groups"}, {"frequency_cm-1": 149, "symmetry": "Bg", "allowed_in": "Raman", "gruneisen_parameter": 2.3, "slope_cm-1_per_GPa": 6.0, "kinetic_energy_and_motion": "F 90%; turns CrF₆ groups"}, {"frequency_cm-1": 177, "symmetry": "Ag", "allowed_in": "Raman", "gruneisen_parameter": 0.9, "slope_cm-1_per_GPa": 2.8, "kinetic_energy_and_motion": "F 92%; turns CrF₆ groups"}, {"frequency_cm-1": 177, "symmetry": "Bg", "allowed_in": "Raman", "gruneisen_parameter": 0.84, "slope_cm-1_per_GPa": 2.6, "kinetic_energy_and_motion": "F 91%; turns CrF₆ groups"}, {"frequency_cm-1": 195, "symmetry": "Au", "allowed_in": "infrared", "gruneisen_parameter": 0.27, "slope_cm-1_per_GPa": 0.9, "kinetic_energy_and_motion": "F 95%; bends CrF₆ groups"}, {"frequency_cm-1": 225, "symmetry": "Bu", "allowed_in": "infrared", "gruneisen_parameter": 1.55, "slope_cm-1_per_GPa": 6.1, "kinetic_energy_and_motion": "F 64%, Li 30%; bends CrF₆ groups"}, {"frequency_cm-1": 233, "symmetry": "Au", "allowed_in": "infrared", "gruneisen_parameter": 1.42, "slope_cm-1_per_GPa": 5.8, "kinetic_energy_and_motion": "F 53%, Li 37%; bends CrF₆ groups"}, {"frequency_cm-1": 239, "symmetry": "Bu", "allowed_in": "infrared", "gruneisen_parameter": 0.85, "slope_cm-1_per_GPa": 3.5, "kinetic_energy_and_motion": "F 88%; bends CrF₆ groups"}, {"frequency_cm-1": 240, "symmetry": "Au", "allowed_in": "infrared", "gruneisen_parameter": 1.07, "slope_cm-1_per_GPa": 4.5, "kinetic_energy_and_motion": "F 66%, Li 32%; bends CrF₆ groups"}, {"frequency_cm-1": 243, "symmetry": "Ag", "allowed_in": "Raman", "gruneisen_parameter": 2.64, "slope_cm-1_per_GPa": 11.2, "kinetic_energy_and_motion": "Li 77%, F 23%"}, {"frequency_cm-1": 246, "symmetry": "Bu", "allowed_in": "infrared", "gruneisen_parameter": 1.0, "slope_cm-1_per_GPa": 4.3, "kinetic_energy_and_motion": "F 65%, Li 32%; bends CrF₆ groups"}, {"frequency_cm-1": 246, "symmetry": "Bg", "allowed_in": "Raman", "gruneisen_parameter": 2.52, "slope_cm-1_per_GPa": 10.8, "kinetic_energy_and_motion": "Li 76%, F 24%"}, {"frequency_cm-1": 265, "symmetry": "Au", "allowed_in": "infrared", "gruneisen_parameter": 0.62, "slope_cm-1_per_GPa": 2.9, "kinetic_energy_and_motion": "F 73%, Li 23%; bends CrF₆ groups"}, {"frequency_cm-1": 289, "symmetry": "Ag", "allowed_in": "Raman", "gruneisen_parameter": 0.99, "slope_cm-1_per_GPa": 5.0, "kinetic_energy_and_motion": "F 92%; bends CrF₆ groups"}, {"frequency_cm-1": 289, "symmetry": "Bu", "allowed_in": "infrared", "gruneisen_parameter": 0.76, "slope_cm-1_per_GPa": 3.9, "kinetic_energy_and_motion": "F 80%, Cr 15%; bends CrF₆ groups"}, {"frequency_cm-1": 294, "symmetry": "Bg", "allowed_in": "Raman", "gruneisen_parameter": 1.13, "slope_cm-1_per_GPa": 5.8, "kinetic_energy_and_motion": "F 90%; bends CrF₆ groups"}, {"frequency_cm-1": 295, "symmetry": "Au", "allowed_in": "infrared", "gruneisen_parameter": 0.55, "slope_cm-1_per_GPa": 2.8, "kinetic_energy_and_motion": "F 77%, Cr 19%; bends CrF₆ groups"}, {"frequency_cm-1": 307, "symmetry": "Bu", "allowed_in": "infrared", "gruneisen_parameter": 0.94, "slope_cm-1_per_GPa": 5.0, "kinetic_energy_and_motion": "F 89%; bends CrF₆ groups"}, {"frequency_cm-1": 309, "symmetry": "Bg", "allowed_in": "Raman", "gruneisen_parameter": 1.4, "slope_cm-1_per_GPa": 7.5, "kinetic_energy_and_motion": "F 75%, Li 25%; bends CrF₆ groups"}, {"frequency_cm-1": 313, "symmetry": "Ag", "allowed_in": "Raman", "gruneisen_parameter": 1.97, "slope_cm-1_per_GPa": 10.7, "kinetic_energy_and_motion": "F 65%, Li 35%; bends CrF₆ groups"}, {"frequency_cm-1": 315, "symmetry": "Au", "allowed_in": "infrared", "gruneisen_parameter": 1.82, "slope_cm-1_per_GPa": 10.0, "kinetic_energy_and_motion": "F 54%, Li 30%, Cr 16%; bends CrF₆ groups"}, {"frequency_cm-1": 319, "symmetry": "Bu", "allowed_in": "infrared", "gruneisen_parameter": 1.66, "slope_cm-1_per_GPa": 9.2, "kinetic_energy_and_motion": "F 56%, Li 30%; bends CrF₆ groups"}, {"frequency_cm-1": 319, "symmetry": "Ag", "allowed_in": "Raman", "gruneisen_parameter": 0.45, "slope_cm-1_per_GPa": 2.5, "kinetic_energy_and_motion": "F 99%; bends CrF₆ groups"}, {"frequency_cm-1": 326, "symmetry": "Bg", "allowed_in": "Raman", "gruneisen_parameter": 0.59, "slope_cm-1_per_GPa": 3.4, "kinetic_energy_and_motion": "F 95%; bends CrF₆ groups"}, {"frequency_cm-1": 340, "symmetry": "Bg", "allowed_in": "Raman", "gruneisen_parameter": 2.43, "slope_cm-1_per_GPa": 14.4, "kinetic_energy_and_motion": "Li 70%, F 30%"}, {"frequency_cm-1": 342, "symmetry": "Au", "allowed_in": "infrared", "gruneisen_parameter": 2.07, "slope_cm-1_per_GPa": 12.3, "kinetic_energy_and_motion": "F 48%, Li 45%"}, {"frequency_cm-1": 345, "symmetry": "Bu", "allowed_in": "infrared", "gruneisen_parameter": 2.75, "slope_cm-1_per_GPa": 16.5, "kinetic_energy_and_motion": "Li 80%, F 20%"}, {"frequency_cm-1": 346, "symmetry": "Ag", "allowed_in": "Raman", "gruneisen_parameter": 2.16, "slope_cm-1_per_GPa": 13.0, "kinetic_energy_and_motion": "Li 53%, F 47%"}, {"frequency_cm-1": 352, "symmetry": "Bu", "allowed_in": "infrared", "gruneisen_parameter": 2.47, "slope_cm-1_per_GPa": 15.2, "kinetic_energy_and_motion": "Li 67%, F 29%"}, {"frequency_cm-1": 356, "symmetry": "Au", "allowed_in": "infrared", "gruneisen_parameter": 2.85, "slope_cm-1_per_GPa": 17.7, "kinetic_energy_and_motion": "Li 73%, F 26%"}, {"frequency_cm-1": 380, "symmetry": "Au", "allowed_in": "infrared", "gruneisen_parameter": 1.11, "slope_cm-1_per_GPa": 7.4, "kinetic_energy_and_motion": "F 67%, Li 26%; bends CrF₆ groups"}, {"frequency_cm-1": 387, "symmetry": "Bu", "allowed_in": "infrared", "gruneisen_parameter": 0.84, "slope_cm-1_per_GPa": 5.7, "kinetic_energy_and_motion": "F 66%, Cr 18%, Li 17%; bends CrF₆ groups"}, {"frequency_cm-1": 391, "symmetry": "Ag", "allowed_in": "Raman", "gruneisen_parameter": 2.15, "slope_cm-1_per_GPa": 14.6, "kinetic_energy_and_motion": "Li 92%"}, {"frequency_cm-1": 452, "symmetry": "Ag", "allowed_in": "Raman", "gruneisen_parameter": -0.11, "slope_cm-1_per_GPa": -0.9, "kinetic_energy_and_motion": "F 93%; stretches Cr–F antisymmetrically"}, {"frequency_cm-1": 452, "symmetry": "Bg", "allowed_in": "Raman", "gruneisen_parameter": 0.06, "slope_cm-1_per_GPa": 0.5, "kinetic_energy_and_motion": "F 91%; stretches Cr–F antisymmetrically"}, {"frequency_cm-1": 457, "symmetry": "Bg", "allowed_in": "Raman", "gruneisen_parameter": 1.25, "slope_cm-1_per_GPa": 10.0, "kinetic_energy_and_motion": "F 58%, Li 42%"}, {"frequency_cm-1": 511, "symmetry": "Ag", "allowed_in": "Raman", "gruneisen_parameter": 0.64, "slope_cm-1_per_GPa": 5.7, "kinetic_energy_and_motion": "F 92%; stretches Cr–F antisymmetrically"}, {"frequency_cm-1": 546, "symmetry": "Bg", "allowed_in": "Raman", "gruneisen_parameter": 0.69, "slope_cm-1_per_GPa": 6.5, "kinetic_energy_and_motion": "F 62%, Li 38%; stretches Cr–F antisymmetrically"}, {"frequency_cm-1": 568, "symmetry": "Bu", "allowed_in": "infrared", "gruneisen_parameter": 0.58, "slope_cm-1_per_GPa": 5.7, "kinetic_energy_and_motion": "F 53%, Cr 46%; stretches Cr–F antisymmetrically"}, {"frequency_cm-1": 573, "symmetry": "Au", "allowed_in": "infrared", "gruneisen_parameter": 0.53, "slope_cm-1_per_GPa": 5.3, "kinetic_energy_and_motion": "F 57%, Cr 42%; stretches Cr–F antisymmetrically"}, {"frequency_cm-1": 588, "symmetry": "Bu", "allowed_in": "infrared", "gruneisen_parameter": 0.52, "slope_cm-1_per_GPa": 5.3, "kinetic_energy_and_motion": "F 51%, Cr 45%; stretches Cr–F antisymmetrically"}, {"frequency_cm-1": 604, "symmetry": "Au", "allowed_in": "infrared", "gruneisen_parameter": 0.46, "slope_cm-1_per_GPa": 4.8, "kinetic_energy_and_motion": "F 50%, Cr 43%; stretches Cr–F antisymmetrically"}, {"frequency_cm-1": 613, "symmetry": "Ag", "allowed_in": "Raman", "gruneisen_parameter": 0.51, "slope_cm-1_per_GPa": 5.4, "kinetic_energy_and_motion": "F 100%; stretches Cr–F symmetrically"}, {"frequency_cm-1": 614, "symmetry": "Bu", "allowed_in": "infrared", "gruneisen_parameter": 0.32, "slope_cm-1_per_GPa": 3.4, "kinetic_energy_and_motion": "F 52%, Cr 42%; stretches Cr–F antisymmetrically"}, {"frequency_cm-1": 620, "symmetry": "Bg", "allowed_in": "Raman", "gruneisen_parameter": 0.56, "slope_cm-1_per_GPa": 6.0, "kinetic_energy_and_motion": "F 93%; stretches Cr–F symmetrically"}, {"frequency_cm-1": 711, "symmetry": "Au", "allowed_in": "infrared", "gruneisen_parameter": 0.41, "slope_cm-1_per_GPa": 5.1, "kinetic_energy_and_motion": "F 49%, Cr 47%; stretches Cr–F antisymmetrically"}], "bulk_modulus_GPa": 57, "percent_change_of_axes_for_1_percent_of_volume": {"a": 0.33, "b": 0.33, "c": 0.33}}, "ground_state": {"method": "r²SCAN+U", "program": "dft", "energy_above_hull_meV_per_atom": 0, "magnetic_order": "ferromagnetic", "kind_of_order_is_decided_in_this_method": false}, "notes_on_the_results": {"notes": ["Those differ slightly, which adds to the error of any difference between the runs, and can by itself fail a check.", "A separate calculation of its harmonic spectrum, by frozen waves, found no imaginary mode at its own wavevectors.", "The remaining notes are on the crystal's structure and ground state.", "The magnetic order is undecided, since the lowest states are too close to rank with confidence."]}, "run_times": {"this_property": ["r²SCAN+U relaxation in a fixed cell, 7 runs (18 atoms, 192 k-points, spin-polarised): from 24 s (1 step) to 52 s (5 steps) on 16 vCPUs (AMD EPYC), summing to 4.5 min.", "r²SCAN+U finite-difference Γ-point phonons with their ground state, 2 runs (18 atoms, 140 k-points, spin-polarised): 17 to 28 min each on 16 vCPUs.", "r²SCAN+U finite-difference Γ-point phonons with their ground state (18 atoms, 140 k-points, spin-polarised): 9.1 min on 16 vCPUs (AMD EPYC).", "Together these used 16 vCPU-hours."]}}